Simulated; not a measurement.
{"formula": "La(SO4)Br", "space_group": "C2/m", "property": "refractive index and optical absorption", "method": {"name": "r²SCAN by independent particles, moved to HSE06's gap, without excitons, local fields, phonons or spin–orbit coupling", "program": "dft", "known_error": "In our tests on 54 crystals with direct gaps over 1.2 eV, it missed the refractive index measured below the gap by 3% on average, while Abbe numbers were about a quarter too high, and absorption near the edge was often only half the measured."}, "notes": ["Local fields, which are strong in a molecule or a molecular ion, would lower the index most along its bonds, and can halve the birefringence. r²SCAN misplaces the f levels of La, so the transitions from or to them are unreliable.", "Coordinates of k are in the reciprocal axes of the conventional cell.", "The remaining notes are on the crystal's structure and ground state.", "The gap in r²SCAN is typically 20 to 30% too narrow, by our tests."], "structure": {"cell": {"a": 10.284, "b": 7.167, "c": 6.745, "beta": 103.1}, "sites": [["La", "4i", 0.2388, 0, 0.1549], ["S", "4i", 0.3673, 0, 0.7446], ["Br", "4i", 0.0298, 0, 0.7561], ["O", "4i", 0.2973, 0, 0.5301], ["O", "4i", 0.4888, 0, 0.2339], ["O", "8j", 0.1755, 0.3357, 0.1473]], "relaxed_in": "r²SCAN", "starting_structure": "a calculated one from the Alexandria database"}, "values": {"refractive_index_at_long_wavelengths": 1.76, "electronic_permittivity": 3.1, "refractive_index_at_589_nm": 1.79, "refractive_index_at_589_nm_by_polarisation": {"along b": 1.71, "at 5° from c": 1.8, "nearly perpendicular to the bc plane": 1.84}, "birefringence_at_long_wavelengths": 0.124, "birefringence_at_589_nm": 0.136, "abbe_number": 45, "onset_of_direct_absorption_at_1_per_μm_eV": 4.97, "onset_above_band_gap_eV": 0.16, "onset_of_direct_absorption_at_10_per_μm_eV": 5.82, "direct_absorption_at_589_nm_per_μm": 0, "efficiency_of_an_ideal_solar_cell_0.5_μm_thick_by_direct_absorption_percent": 0.0}, "ground_state": {"method": "r²SCAN", "program": "dft", "energy_above_hull_meV_per_atom": 25, "magnetic_order": "none"}, "notes_on_the_results": {"notes": ["Every transition is moved up by 1.54 eV, which makes the least direct gap 4.81 eV, as in HSE06. That is also its band gap.", "The transition across r²SCAN's least direct gap, at the zone-boundary point k = (1, 0, 0), is forbidden or nearly so: its Kane energy 2|p|²/m is under 0.01 eV. The first transition at that point whose mean Kane energy is 1 eV or more lies 2.70 eV higher.", "Some polarisation reaches 1 per μm at 4.96 eV, and at 5.58 eV all of them do, a spread of 0.62 eV. The first polarisation lies at 29° from c and the last along b, 90° apart.", "Up to 12 eV, the mean ε₂, smoothed by 0.1 eV, has peaks of 0.39 at 5.1 eV, 2.1 at 7.5 eV, 3.6 at 8.6 eV and 3.6 at 9.6 eV.", "The onsets share the error of HSE06's gap. In our tests on crystals other than halides to which it gave 4 to 6 eV, HSE06 missed 14 measured band gaps by 0.4 eV on average, nearly always too narrow, and 28 edges of absorption by as much, either way."]}, "run_times": {"this_property": ["HSE06 single point with band energies (14 atoms, 3×3×3 k-mesh, bands at 9 k-points): 16 s on 16 vCPUs (Intel Xeon).", "r²SCAN single point with independent-particle optics (14 atoms, 72 k-points, 121 bands, k·p interpolation between the k-points): 1.8 min on 4 vCPUs (Intel Xeon).", "r²SCAN single point with independent-particle optics (14 atoms, 72 k-points, 1 k-point for the optics, 49 empty bands): 35 s on 4 vCPUs (Intel Xeon).", "Together these used 14 vCPU-minutes."]}}